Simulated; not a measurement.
{"formula": "Ba(O2)5", "space_group": "P4/mcc", "property": "barrier to an ion's migration", "of": {"ion": "Ba", "charge": 2, "mechanism": "vacancy", "path": "the easiest"}, "method": {"name": "a search for hops in the learned potential PET-OMat, which gave no path to be calculated in r²SCAN+rVV10", "program": "UPET 0.3.1 and ASE 3.30", "known_error": "For doubly charged ions in magnets we have compared only two barriers with measurements, and r²SCAN+U was within the measured range for Co in CoO, and 0.4 eV above it for Ni in NiO, where half of that came from a saddle that ended in a higher electronic state."}, "notes": ["Within one search, any second potential only recalculates the energies, with no atom moved, and its figures aren't given here.", "The remaining notes are on the crystal's structure and ground state.", "Where the moments lie on non-metals, the gap in r²SCAN+rVV10 can be far narrower than a hybrid functional's.", "r²SCAN+rVV10 can choose the wrong magnetic order, or give one to a crystal that really has none."], "caution": "Some of these results are doubtful; see the notes after them.", "values": {"barrier_eV": null}, "structure": {"cell": {"a": 5.759, "c": 10.014}, "sites": [["Ba", "2a", 0, 0, 0.25], ["O", "4h", 0.5, 0.5, 0.0601], ["O", "16n", 0.0413, 0.3994, 0.1014]], "relaxed_in": "r²SCAN+rVV10", "starting_structure": "a calculated one from the Materials Project"}, "ground_state": {"method": "r²SCAN+rVV10", "program": "dft", "energy_above_hull_meV_per_atom": 167, "magnetic_order": "ferrimagnetic", "kind_of_order_is_decided_in_this_method": false}, "notes_on_the_results": {"notes": ["No barrier is given, since the perfect crystal is unstable in the learned potential PET-OMat: relaxed from small random shifts, its atoms end up to 2.9 Å from their sites, and its energy falls by 14 meV per atom, which is too far for the search to follow hops between those sites. That rests on structures that the potential relaxed and DFT didn't.", "The remaining notes are on the crystal's structure and ground state.", "The magnetic order is undecided, since the lowest states are too close to rank with confidence.", "The gap depends on the order: in r²SCAN+rVV10 and on the same k-points, another state, with opposed spins and no net moment, has a gap that is 0.15 eV wider."]}, "run_times": {"this_property": ["The learned potential PET-OMat, relaxations and nudged elastic bands for a vacancy's hops, unfinished (87 atoms): 76 s on 16 vCPUs (AMD EPYC)."]}}